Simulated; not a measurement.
{"formula": "Mn2GaC", "space_group": "R3m", "property": "Bader charges", "method": {"name": "r²SCAN, with Bader's analysis of the density", "program": "our DFT code", "known_error": "In our tests on over 100 crystals, our DFT code's and VASP's mean charges of an element differed by 0.01 e in the median, and by about 0.3 e at most, in perchlorates, where our DFT code's match a calculation with all the electrons."}, "notes": ["Sites are numbered by element in the order of the structure's list, and are given only where an element's atoms differ by 0.05 e or more.", "A Bader charge is not an oxidation state: in a salt it's usually smaller, and in an alloy it also counts how the atoms share the space.", "Our own script averages the atoms' charges, and gives any maximum of the density on a bond between two like atoms of a non-metal or metalloid to those atoms.", "Electrons between the atoms, as in an electride, count as an atom's unless the density has a maximum there.", "The remaining notes are on the crystal's structure and ground state.", "r²SCAN can give a metal moments that are too large, or that the real one lacks, and can choose the wrong order."], "caution": "The crystal's structure or ground state is in some doubt; see the notes after the results.", "structure": {"cell": {"a": 2.874, "c": 18.967}, "sites": [["Mn", "3a", 0, 0, 0], ["Mn", "3a", 0, 0, 0.2193], ["Ga", "3a", 0, 0, 0.4427], ["C", "3a", 0, 0, 0.6103]], "relaxed_in": "r²SCAN", "starting_structure": "a calculated one from the Alexandria database"}, "values": {"mean_charges_e": {"Mn": 0.8, "Ga": -0.24, "C": -1.36}, "charges_of_unlike_sites_e": {"Mn1": 0.83, "Mn2": 0.77}, "mean_basin_volumes_Å3": {"Mn": 10.0, "Ga": 16.0, "C": 9.3}}, "ground_state": {"method": "r²SCAN", "program": "our DFT code", "energy_above_hull_meV_per_atom": 36, "magnetic_order": "antiferromagnetic"}, "notes_on_the_results": {"notes": ["The remaining notes are on the crystal's structure and ground state.", "The crystal lies 36 meV per atom above another structure of this formula, one built by analogy with a form of Cr₂GaC, in space group P6_3/mmc."]}, "run_times": {"this_property": ["Our DFT code, r²SCAN single point with Bader charges (8 atoms, 2,888 k-points, spin-polarised): 90 s on 16 vCPUs (AMD EPYC)."]}}